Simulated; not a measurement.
{"formula": "ScMnRuAl", "space_group": "F-43m", "property": "Bader charges", "method": {"name": "r²SCAN, with Bader's analysis of the density", "program": "our DFT code", "known_error": "In our tests on over 100 crystals, our DFT code's and VASP's mean charges of an element differed by 0.01 e in the median, and by about 0.3 e at most, in perchlorates, where our DFT code's match a calculation with all the electrons."}, "notes": ["A Bader charge is not an oxidation state: in a salt it's usually smaller, and in an alloy it also counts how the atoms share the space.", "Our own script averages the atoms' charges, and gives any maximum of the density on a bond between two like atoms of a non-metal or metalloid to those atoms.", "The remaining notes are on the crystal's structure and ground state.", "r²SCAN can choose the wrong magnetic order, or give one to a crystal that really has none."], "caution": "The crystal's structure or ground state is in some doubt; see the notes after the results.", "values": {"mean_charges_e": {"Sc": 1.43, "Mn": -0.23, "Ru": -2.26, "Al": 1.06}, "mean_basin_volumes_Å3": {"Sc": 10.0, "Mn": 15.8, "Ru": 25.3, "Al": 10.1}}, "structure": {"cell": {"a": 6.254}, "sites": [["Sc", "4a", 0, 0, 0], ["Mn", "4c", 0.25, 0.25, 0.25], ["Ru", "4d", 0.75, 0.75, 0.75], ["Al", "4b", 0.5, 0.5, 0.5]], "relaxed_in": "r²SCAN", "starting_structure": "a calculated one from the Open Quantum Materials Database"}, "ground_state": {"method": "r²SCAN", "program": "our DFT code", "energy_above_hull_meV_per_atom": 2, "magnetic_order": "antiferromagnetic"}, "notes_on_the_results": {"notes": ["The remaining notes are on the crystal's structure and ground state.", "Calculated moments can open a gap as narrow as this crystal's in one that is really a metal, as r²SCAN's do in TaSe₂, though a real gap may also be wider."]}, "run_times": {"this_property": ["Our DFT code, r²SCAN single point with Bader charges (8 atoms, 1,728 k-points, spin-polarised): 50 s on 16 vCPUs (Intel Xeon)."]}}